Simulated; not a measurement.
{"formula": "SbAs", "space_group": "R3m", "property": "optical response and colour of a metal", "method": {"name": "r²SCAN+rVV10", "program": "dft", "known_error": "In our tests on 21 metals, its reflectance near 633 nm missed the measured one by 4 percentage points in the median, but by 19 to 28 in copper, TiN and AuAl₂, and in an earlier test by 38 in VN."}, "notes": ["The spectrum is that of independent particles, without local fields or spin–orbit coupling. The free electrons' damping isn't calculated, but taken as 0.1 eV. The transitions between bands are smeared by 0.1 eV, and their lifetimes, which would smooth peaks and dips, are left out.", "A reflectance is a flat surface's at normal incidence, and the colour is that of its mirror reflection in daylight. They and ε are means over polarisations. The film is free-standing and has that mean ε, and the sunlight is AM1.5G. The sphere is far smaller than the wavelength, and a value for a range is a mean over photon energy.", "The lowest plasmon is taken as the first energy at which ε₁ rises through zero with an ε₂ under 2, or under 5 if that zero is sharp. The strongest peak of energy loss can lie far higher. Over 8 eV ε₁ often grazes zero, so the plasmon can be many eV wide, and another zero could have counted. Its energy hasn't been tested against measurement."], "values": {"unscreened_plasma_energy_of_free_electrons_eV": 2.26, "polarisation_of_plasmon_and_onset": "none, as they are those of the mean ε", "lowest_plasmon_eV": 17.1, "interband_onset_eV": null, "reflectance_percent": {"450 nm": 72, "550 nm": 64, "633 nm": 63, "650 nm": 63}, "permittivity_at_633_nm": {"ε1": 3.3, "ε2": 38}, "interband_ε2": {"0.5 eV": 59, "0.75 eV": 51, "1 eV": 47, "1.25 eV": 46, "1.5 eV": 44, "2 eV": 37, "3 eV": 20, "5 eV": 5.5}, "colour_CIELAB": {"L*": 84, "a*": 1, "b*": -6, "C*": 6}, "sunlight_absorbed_by_an_opaque_piece_percent": 36, "daylight_through_a_10_nm_film_percent": 10, "width_of_hyperbolic_range_eV": 0.0, "absorption_of_a_small_sphere_in_water_um2_per_um3": {"400 to 700 nm": 7.2, "700 to 1350 nm": 2.5}, "mean_interband_ε2_from_800_to_2500_nm": 49}, "structure": {"cell": {"a": 4.056, "c": 10.891}, "sites": [["Sb", "3a", 0, 0, 0], ["As", "3a", 0, 0, 0.461]], "relaxed_in": "r²SCAN+rVV10", "starting_structure": "a calculated one from the Materials Project"}, "ground_state": {"method": "r²SCAN+rVV10", "program": "dft", "energy_above_hull_meV_per_atom": 0, "magnetic_order": "none"}, "notes_on_the_results": {"notes": ["The mean ε₁ first rises through zero at 0.20 eV, but with an ε₂ of 102 that is too damped to count as a plasmon. The lowest zero that is sharp, or has little loss, is the plasmon at 17.10 eV.", "Up to 8 eV, the mean ε₂ of the transitions between bands has a local peak of 7.1 at 5.8 eV. It is already over 1 at 0.3 eV, the lowest energy that is looked at, so no onset is given. A clear window, in which it stays under 1 just above the plasmon, is looked for only where the plasmon lies under 5 eV.", "At 633 nm, by axis, ε is −6.3 + 41i across c and 23 + 31i along c. Depending on the polarisation, it reflects 67% across c and 56% along c, a contrast of 11 points.", "The absorption of a small sphere of it in water has no strong, clear peak between 0.5 and 5 eV, but rises to 98 μm² per μm³ by 5 eV. The sphere's plasmon needs ε₁ near −3.5 and a small ε₂.", "From 1.67 eV to 2.54 eV, ε₁ is negative for one polarisation and positive for another. But to count as hyperbolic it has to be larger in size than ε₂ in both, and no such range is 0.05 eV wide. Within that stretch it comes nearest at 2.45 eV, where ε is −10 + 35i across c and 15 + 54i along c."]}, "run_times": {"this_property": ["r²SCAN+rVV10 single point with independent-particle optics (2 atoms, 11×11×11 k-mesh, 32 bands, k·p interpolation between the k-points): 31 s on 4 vCPUs (AMD EPYC)."]}}